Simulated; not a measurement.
{"formula": "Ni2Mo3O8", "space_group": "P6_3mc", "property": "relaxed structure and ground state", "method": {"name": "LDA", "program": "dft", "in_general": "The crystal is relaxed with density functional theory in a plane-wave PAW code, using LDA, the local density approximation, with spin. DFT starts from a learned potential's guess (PET-MAD or PET-OMat) where that lies near the starting structure, and from the starting structure too where the guess goes far. A few collinear magnetic orders are tried wherever a moment survives, and the relaxation keeps the starting symmetry unless such an order lowers it. All this is at 0 K, for perfectly ordered crystals, without zero-point energy, spin–orbit coupling, a Hubbard U or long-range dispersion forces.", "caveats": ["The ground state's runs didn't search the filling of the open d or f shell, so a state of lower energy, perhaps with a gap, may have been missed.", "Its PAW files were made for PBE, and in tests two programs' LDA formation energies typically differed by 0.01 eV per atom, and by 0.02 in oxides."]}, "caution": "Some of these results are doubtful; see the notes after them.", "values": {"volume_Å3_per_atom": 10.21, "density_g_per_cm3": 6.67, "formation_energy_eV_per_atom": -1.828, "band_gap_eV": 0.0, "magnetic_order": "ferrimagnetic", "net_spin_moment_μB_per_formula_unit": 0.0, "largest_atomic_spin_moment_μB": 1.22}, "structure": {"cell": {"a": 5.681, "c": 9.496}, "sites": [["Ni", "2b", "1/3", "2/3", 0], ["Ni", "2b", "1/3", "2/3", 0.4319], ["Mo", "6c", 0.1473, 0.8527, 0.6972], ["O", "2a", 0, 0, 0.052], ["O", "2b", "1/3", "2/3", 0.8021], ["O", "6c", 0.1725, 0.8275, 0.3149], ["O", "6c", 0.4874, 0.5126, 0.5734]], "relaxed_in": "LDA", "starting_structure": "a calculated one from the Materials Cloud three-dimensional crystals database, as copied in the data set Massive Atomic Diversity", "before_relaxation": {"space_group": "P6_3mc", "cell": {"a": 5.716, "c": 9.748}, "sites": [["Ni", "2b", "1/3", "2/3", 0], ["Ni", "2b", "1/3", "2/3", 0.4347], ["Mo", "6c", 0.1466, 0.8534, 0.6994], ["O", "2a", 0, 0, 0.0565], ["O", "2b", "1/3", "2/3", 0.8033], ["O", "6c", 0.1706, 0.8294, 0.3167], ["O", "6c", 0.4892, 0.5108, 0.58]]}}, "notes_on_the_results": {"notes": ["Relaxed Ni₂Mo₃O₈: space group P6_3mc, 26 atoms in the primitive cell, 10.21 Å³ per atom, 6.67 g/cm³", "Neighbours: Ni1 has 4 O (1 at 1.88 and 3 at 1.90 Å) [NiO₄ tetrahedron]. Ni2 has 6 O (3 at 1.93 and 3 at 2.03 Å) [NiO₆ octahedron, angles 81 to 94°]. Mo has 6 O at 1.94 to 2.08 Å and 2 Mo at 2.51 Å [MoO₆ octahedron, angles 79 to 100°]. O1 has 3 Mo at 2.00 Å. O2 has 1 Ni at 1.88 Å and 3 Mo at 2.08 Å. O3 has 1 Ni at 1.93 Å and 2 Mo at 1.94 Å. O4 has 2 Ni at 1.90 and 2.03 Å and 2 Mo at 2.06 Å. The shortest Ni–Mo distance is 3.11 Å and Ni–Ni 3.34 Å.", "DFT ends in this structure from the starting structure. From a learned potential's guess it ends with 20 of the 26 atoms over 0.15 Å from their places here, by up to 0.46 Å for O, in a cell that is strained by up to 4%. That is 1071 meV higher for all 26 atoms together, though on another k-mesh.", "Formation energy: −1.828 eV per atom, from ferromagnetic fcc Ni (space group Fm-3m), bcc Mo (space group Im-3m) and O₂ molecules.", "Magnetism: ferrimagnetic, with no net moment. Its opposed Ni moments are equal, as in an antiferromagnet, and it counts as ferrimagnetic only because no symmetry relates their sites. Spins are opposed in all of the Ni1–Ni2 pairs at 3.34 Å and in all at 4.10 Å. The moments within atomic spheres, whose radii are about 0.4 of each atom's shortest bond and so grow with it, are Ni1 1.22, Ni2 −1.22, O2 0.07, O3 −0.05 μB.", "This is the lowest state found from 17 collinear starts. On the structure relaxed from parallel spins, rougher runs with fewer k-points give the states these energies in meV per Ni, by the share of pairs that are opposed: this order (all of Ni1–Ni2 at 3.34 Å, all at 4.13 Å and none of Ni1–Ni1 at 5.80 Å), −42; all of Ni1–Ni2 at 3.34 Å, none at 4.13 Å and all of Ni1–Ni1 at 5.80 Å, −32; half of Ni1–Ni2 at 3.34 Å, half at 4.13 Å and none of Ni1–Ni1 at 5.80 Å, −24; parallel, 0. With each relaxed and with the full k-points, this state lies 49 meV per Ni below parallel spins. The list leaves out further states, from −13.6 up.", "The Ni ions lie on a symmetry axis with their d level partly filled. Uniform strains that split it led to no clearly lower state, but no run started from a Jahn–Teller distortion that alternates from ion to ion. So LDA could have missed a gap that needs such a distortion, or an order of the orbitals or charges.", "Band gap (LDA): none, so it is a metal. The density of states at the Fermi level, averaged over about 0.1 eV, is 0.40 per eV per atom. Its spin polarisation is 100%, in favour of the spin of the negative moments. It is a half-metal: the spin of the positive moments has a gap of 0.86 eV, with the Fermi level 0.50 eV above the gap's lower edge."]}, "run_times": {"this_calculation": ["The learned potential PET-OMat, first guess at the structure, which DFT may not use (26 atoms): 15 s on 4 vCPUs (AMD EPYC).", "LDA single point, 36 runs (26 atoms): from 9 s (75 k-points, light settings) to 28 s (75 k-points, spin-polarised, light settings) on 4 vCPUs (AMD EPYC), summing to 12 min.", "LDA single point, 17 runs (spin-polarised): from 26 s (26 atoms, 405 k-points) to 2.5 min (26 atoms, 486 k-points) on 16 vCPUs, summing to 17 min.", "LDA relaxation, 19 runs (26 atoms): from 13 s (75 k-points, spin-polarised, 7 steps) to 2.2 min (196 k-points, spin-polarised, 7 steps) on 16 vCPUs, summing to 18 min.", "LDA single point with band energies, 2 runs (26 atoms, 486 k-points, spin-polarised): 31 s (bands at 22 k-points) and 46 s (bands at 90 k-points) on 16 vCPUs (AMD EPYC).", "Together these used 10 vCPU-hours."]}}